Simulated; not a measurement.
{"material": "WSeS on PtTeS", "family": "stacked monolayers of transition-metal dichalcogenides", "design": {"first": "PtTeS", "second": "WSeS"}, "what": "The band offsets of one monolayer on another. The barrier for an electron is the second sheet's conduction edge less the first's, and for a hole the first's valence edge less the second's. Where a sheet's two faces are of different elements, the one named last faces the other sheet. A polar sheet's free structure may be given either way up. No sheet's stability was tested. Structures are Cartesian, in Å.", "method": "Each free sheet is relaxed in r²SCAN+rVV10 within its structure type, after a rough relaxation in PBEsol. Its band edges against the vacuum are HSE06's, with r²SCAN's shift by spin–orbit coupling. A slightly strained common cell, relaxed in r²SCAN+rVV10, adds the dipole that joining makes. It stands for a twisted or incommensurate stack, on which the spacing and binding depend. The sheets' mixing of states and screening of each other are left out, as are excitons, and an alloy is one ordered cell. All is in VASP, without spin polarisation.", "check_against_measurements": {"summary": "Five measured barriers for electrons, all between dichalcogenides of Mo, W or Pt, were missed by 0.07 eV on average, and the difference between two that share a sheet by 0.13 eV, against 0.29 for predicting no change. Three are differences of excitons' energies that neglect their binding, so are probably too small (Baranowski 2017, Catanzaro 2023, Zhao 2024), one is converted from a valence offset (Li 2021, with Goryca 2019's gaps), and the only one from tunnelling spectra was missed by 0.26 eV (Zhang 2025). No polar sheet, no sheet of Zr, Hf or Pd, and no gap or binding energy was checked.", "properties": {"barrier for electrons": {"bar": "missed, with only five measured junctions and four independent changes, where it asks for six of each (their error in a change was 0.13 eV, against 0.29 for predicting none)", "least_change_taken_as_resolved": "0.3 eV"}}, "failed": {"barrier for holes": "an error in a change of 1.12 eV, against a bar of 0.35 and 1.07 for predicting no change, mostly through three doubtful measurements among nine"}}, "first": {"name": "PtTeS", "formula": "PtTeS", "structure_type": "octahedra, like CdI₂", "edges_against_the_facing_vacuum_eV": {"r2SCAN": {"valence": -6.576, "conduction": -5.498}, "HSE06": {"valence": -6.78, "conduction": -5.339}, "HSE06_with_spin_orbit_shift": {"valence": -6.597, "conduction": -5.367}}, "edges_in_this_cell's_zone": ["Γ", "K"], "gap_eV": 1.23, "least_direct_gap_eV": 1.786, "vacuum_rise_from_far_to_facing_side_eV": 1.621, "before_relaxing": {"symbols": ["S", "Pt", "Te"], "cell": [[3.4463, 0.0, 0.0], [-1.72315, 2.984583, 0.0], [0.0, 0.0, 17.243592]], "positions": [[-0.0, 1.989722, 7.0], [0.0, 0.0, 8.359818], [1.72315, 0.994861, 10.243592]]}, "relaxed": {"symbols": ["S", "Pt", "Te"], "cell": [[3.755893, 0.0, 0.0], [-1.877947, 3.252699, 0.0], [0.0, 0.0, 16.6527]], "positions": [[-0.0, 2.168466, 7.0], [-0.0, 0.0, 8.208981], [1.877947, 1.084233, 9.6527]]}}, "second": {"name": "WSeS", "formula": "WSeS", "structure_type": "trigonal prisms, like MoS₂", "edges_against_the_facing_vacuum_eV": {"r2SCAN": {"valence": -5.966, "conduction": -4.127}, "HSE06": {"valence": -6.168, "conduction": -3.981}, "HSE06_with_spin_orbit_shift": {"valence": -5.938, "conduction": -4.034}}, "edges_in_this_cell's_zone": ["K", "K"], "gap_eV": 1.904, "least_direct_gap_eV": 1.904, "vacuum_rise_from_far_to_facing_side_eV": 0.709, "before_relaxing": {"symbols": ["S", "W", "Se"], "cell": [[3.1702, 0.0, 0.0], [-1.5851, 2.745474, 0.0], [0.0, 0.0, 17.387262]], "positions": [[0.0, 1.830316, 7.0], [0.0, 0.0, 8.583144], [0.0, 1.830316, 10.387262]]}, "relaxed": {"symbols": ["S", "W", "Se"], "cell": [[3.237731, 0.0, 0.0], [-1.618866, 2.803957, 0.0], [0.0, 0.0, 17.230382]], "positions": [[-0.0, 1.869305, 7.0], [-0.0, 0.0, 8.529773], [-0.0, 1.869305, 10.230382]]}}, "alignment": "type II, with electrons in PtTeS and holes in WSeS, 0.71 eV apart", "barriers_from_first_into_second_eV": {"electron": 1.192, "hole": -0.518}, "stack": {"principal_strains": [[-0.0023, -0.0023], [0.0023, 0.0023]], "spacing_A": 3.283, "rigid_binding_meV_per_A2": 16.41, "rise_of_second_sheet_by_the_dipole_eV": -0.141, "before_relaxing": {"symbols": ["S", "Pt", "Te", "S", "Pt", "Te", "S", "Pt", "Te", "S", "W", "Se", "S", "W", "Se", "S", "W", "Se", "S", "W", "Se"], "cell": [[6.490447, 0.0, 0.0], [-3.245223, 5.620892, 0.0], [0.0, 0.0, 23.285082]], "positions": [[2.163483, 3.747261, 9.6527], [1e-06, 3.747261, 8.443719], [1.081742, 1.87363, 7.0], [2.163482, -0.0, 9.6527], [0.0, 0.0, 8.443719], [-2.163482, 3.74726, 7.0], [-1.081741, 1.87363, 9.6527], [3.245224, 1.873631, 8.443719], [4.326965, -1e-06, 7.0], [0.31, 2.04363, 13.0547], [-1.312611, 2.980446, 14.584473], [0.31, 2.04363, 16.285082], [3.555224, 2.04363, 13.0547], [1.932612, 2.980446, 14.584473], [3.555224, 2.04363, 16.285082], [-1.312611, 4.854076, 13.0547], [0.31, 0.17, 14.584473], [-1.312611, 4.854076, 16.285082], [1.932613, 4.854076, 13.0547], [3.555224, 0.17, 14.584473], [1.932613, 4.854076, 16.285082]]}, "relaxed": {"symbols": ["S", "Pt", "Te", "S", "Pt", "Te", "S", "Pt", "Te", "S", "W", "Se", "S", "W", "Se", "S", "W", "Se", "S", "W", "Se"], "cell": [[6.490447, 0.0, 0.0], [-3.245223, 5.620892, 0.0], [0.0, 0.0, 23.16939]], "positions": [[2.164911, 3.74156, 9.660456], [0.000448, 3.746796, 8.450222], [1.080542, 1.873392, 7.001013], [2.165825, 0.006233, 9.657122], [-0.000324, 0.000252, 8.451228], [4.327618, 3.748585, 7.0], [5.404917, 1.873205, 9.662301], [3.24523, 1.873678, 8.446287], [1.082048, 5.619684, 7.000306], [0.313048, 2.044904, 12.941439], [-1.312569, 2.978868, 14.471032], [0.310643, 2.043727, 16.168507], [3.55339, 2.043843, 12.938517], [1.932983, 2.98113, 14.470458], [3.555699, 2.043741, 16.168237], [-1.314237, 4.848461, 12.948722], [0.310147, 0.170406, 14.470864], [-1.312165, 4.854223, 16.16939], [1.931099, 4.857691, 12.944294], [3.554645, 0.170359, 14.470782], [1.933124, 4.854542, 16.168835]]}}, "run_times": ["r²SCAN+rVV10 relaxation of a free sheet in VASP, on 8×8 k-points (3 atoms): 341 s on 16 vCPUs (Intel Xeon).", "r²SCAN and HSE06 bands of a free sheet in VASP, on 12×12 k-points (3 atoms): 122 s on 16 vCPUs (AMD EPYC).", "r²SCAN bands of a free sheet with spin–orbit coupling in VASP, on 24×24 k-points (3 atoms): 206 s on 16 vCPUs (Intel Xeon).", "r²SCAN+rVV10 relaxation of a free sheet in VASP, on 10×10 k-points (3 atoms): 328 s on 16 vCPUs (Intel Xeon).", "r²SCAN and HSE06 bands of a free sheet in VASP, on 18×18 k-points (3 atoms): 591 s on 16 vCPUs (AMD EPYC).", "r²SCAN bands of a free sheet with spin–orbit coupling in VASP, on 36×36 k-points (3 atoms): 524 s on 16 vCPUs (AMD EPYC).", "r²SCAN+rVV10 search for the stack's spacing in VASP, on 4×4 k-points (21 atoms): 839 s on 16 vCPUs (AMD EPYC).", "r²SCAN+rVV10 relaxation of the stack in VASP, on 4×4 k-points (21 atoms): 602 s on 16 vCPUs (AMD EPYC).", "r²SCAN+rVV10 energy and dipole of the stack in VASP, on 4×4 k-points (21 atoms): 205 s on 16 vCPUs (AMD EPYC).", "r²SCAN+rVV10 energy and dipole of the stack's lower sheet in VASP, on 4×4 k-points (9 atoms): 172 s on 16 vCPUs (AMD EPYC).", "r²SCAN+rVV10 energy and dipole of the stack's upper sheet in VASP, on 4×4 k-points (12 atoms): 196 s on 16 vCPUs (Intel Xeon)."]}